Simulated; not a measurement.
{"property": "binding energies and charge levels of a defect pair", "host": "bixbyite In₂O₃", "formula": "In2O3", "space_group": "Ia-3", "defect": "Mo on a site of In next to Zr on a site of In", "symbol": "Mo_In–Zr_In", "method": "The defects' values and the gaps are calculated by DFT, and not measured. The main ones are the hybrid HSE06's, with PBE0's and r²SCAN's beside them where those were obtained. The program is the DFT code, a plane-wave PAW code, at 420 eV, with one mean-value k-point in each supercell. In every functional the cell is held at r²SCAN's lattice, and the host's sites and the distances between them are r²SCAN's. At each charge r²SCAN relaxed many starts in the small cell (sites, bonds made or broken, spins and random moves), and the best of those in the main cell. HSE06 then relaxed the best few at the charges that might be stable, with further starts where a carrier might settle on one atom. PBE0, whose gap is wider, relaxed HSE06's lowest states again. Charged cells have Kumagai and Oba's correction (Phys. Rev. B 89, 195205), by our own code, with the static permittivity. Band edges are the perfect crystal's in the same functional, a hybrid's from a coarse mesh plus r²SCAN's change to a fine one, and they aren't shifted to the measured gap. As a check of the size, r²SCAN's lowest structures were relaxed again in the large cell. There is no spin–orbit coupling, dispersion term or vibrational energy. Each run's spin is collinear and fixed. Open shells with no net spin were tried only on dangling bonds in a covalent crystal, or where some moments had turned over by themselves. Holes on separate anions were mostly tried only with parallel spins, so their net spin is undecided.", "known_error": "Against 60 measured levels of pairs, most of them in Si and none a deep one in an oxide, this method's HSE06 missed by 0.09 eV on average and by at most 0.42, so close levels or spins may be in the wrong order, and 14 of the 60 came out metastable or at or beyond a band's edge. Against 18 measured binding energies HSE06 missed by 0.21 eV on average and by at most 0.74, nearly always binding too strongly. Other functionals' values weren't checked against measurements. Levels in wide-gap oxides and nitrides are probably less sure, since they move with the share of exact exchange. The large cell moved about 95% of r²SCAN's levels and bindings by 0.09 eV or less, though it tends to move a layered host's further. Searching 61 defects again, with three times the random moves, found a lower state in HSE06 for 5 of them, by 0.2 to 0.5 eV, and at 7 of 183 stable charges.", "definitions": "The two parts are nearest neighbours of their kinds of site, and an interstitial lies beside its partner or on an atom beside it. A binding energy is the separate parts' energy less the pair's, so it's positive where they attract. At a fixed charge the parts share it in the cheapest way that their counted states allow, which may leave a hole (h⁺) or an electron (e⁻) to the crystal. At a given Fermi level each has its own stable charge, and electrons come and go at that level. A neutral defect is the lowest of its neutral state and its charged ones with their carriers given to the crystal, at the band's edge or self-trapped. Each charge has the lowest sites, shape and spin that were found for it, so a level may join states on unlike sites. Levels are thermodynamic. Stable charges, structures and unlabelled values are HSE06's. A level at or just beyond an edge is of a localised state, and may lie inside the real gap, above all where HSE06's is too narrow. Another functional's values are for the same charges, from its own valence band, and may lie outside its own gap. They're left out where no such state was obtained in it, or its lowest isn't counted. A state isn't counted if a carrier has over 30% of its weight spread on the far half of the atoms, so shallow, hydrogen-like levels are missing, and such a donor or acceptor shows as charged across the gap. Nor is one in which the host breaks down at an extreme charge, by joining its anions with more holes than the parts bring or by further atoms leaving their sites, though most that have a milder charge's shape do count, as do most pairs with v_O at +2. Such states weren't searched in full. A state's energy is its cell's less the perfect cell's, with its electrons exchanged at the valence band's top and no reservoir for its atoms. Its nearest atoms are in Å from its middle. An atom's moment is the spin in its share of the cell, which can be a neighbour's dangling bond's. A small v is a vacancy.", "band_gap_eV": {"HSE06": 2.6, "PBE0": 3.3, "r2SCAN": 1.66}, "binding_energies": {"at_fixed_charge": [{"reaction": "Mo_In(+3) + Zr_In(+1) → Mo_In–Zr_In(+4)", "binding_eV": {"HSE06": -0.9, "PBE0": -0.9, "r2SCAN": -0.9, "r2SCAN_in_the_large_cell": -0.91}}, {"reaction": "Mo_In(+2) + Zr_In(+1) → Mo_In–Zr_In(+3)", "binding_eV": {"HSE06": -0.61, "PBE0": -0.61, "r2SCAN": -0.61, "r2SCAN_in_the_large_cell": -0.61}}, {"reaction": "Mo_In(+1) + Zr_In(+1) → Mo_In–Zr_In(+2)", "binding_eV": {"HSE06": -0.28, "PBE0": -0.28, "r2SCAN": -0.29, "r2SCAN_in_the_large_cell": -0.29}}], "by_fermi_level_in_HSE06": [{"fermi_level": "the host's own trapped hole's", "reaction": "Mo_In(+3) + Zr_In(+1) → Mo_In–Zr_In(+4)", "binding_eV": {"HSE06": -0.9}}, {"fermi_level": "mid-gap", "reaction": "Mo_In(+3) + Zr_In(+1) → Mo_In–Zr_In(+4)", "binding_eV": {"HSE06": -0.9}}, {"fermi_level": "the conduction band's bottom", "reaction": "Mo_In(+1) + Zr_In(+1) → Mo_In–Zr_In(+2)", "binding_eV": {"HSE06": -0.28}}], "between_neutral_defects_in_HSE06": {"binding_eV": {"HSE06": -0.28}, "with_their_carriers_in_the_crystal": ["Mo_In–Zr_In(+2)", "Mo_In(+1)", "Zr_In(+1)"]}, "further_apart_in_r2SCAN": {"charge": 4, "about": "Some pairings beyond nearest neighbours, on the nearest pair's kinds of site, each relaxed once at its spin, with no search. A negative energy means that it's bound more strongly.", "pairings": [{"sites_apart_Å": 5.08, "energy_above_the_nearest_pair_eV": {"r2SCAN": -0.11}}, {"sites_apart_Å": 5.08, "energy_above_the_nearest_pair_eV": {"r2SCAN": -0.07}}, {"sites_apart_Å": 5.13, "energy_above_the_nearest_pair_eV": {"r2SCAN": -0.13}}, {"sites_apart_Å": 5.13, "energy_above_the_nearest_pair_eV": {"r2SCAN": -0.11}}]}}, "stable_charges_in_HSE06": [4, 3, 2], "charge_transition_levels": [{"transition": "(+4/+3)", "above_valence_band_eV": {"HSE06": 1.32, "PBE0": 1.69, "r2SCAN": 0.77, "r2SCAN_in_the_large_cell": 0.78}, "below_conduction_band_in_HSE06_eV": 1.28}, {"transition": "(+3/+2)", "above_valence_band_eV": {"HSE06": 1.99, "PBE0": 2.36, "r2SCAN": 1.38, "r2SCAN_in_the_large_cell": 1.39}, "below_conduction_band_in_HSE06_eV": 0.61}], "parts_alone": {"Mo_In": {"stable_charges_in_HSE06": [3, 2, 1], "charge_transition_levels": [{"transition": "(+3/+2)", "above_valence_band_eV": {"HSE06": 1.62, "PBE0": 1.98, "r2SCAN": 1.06, "r2SCAN_in_the_large_cell": 1.08}, "below_conduction_band_in_HSE06_eV": 0.99}, {"transition": "(+2/+1)", "above_valence_band_eV": {"HSE06": 2.31, "PBE0": 2.69, "r2SCAN": 1.7, "r2SCAN_in_the_large_cell": 1.71}, "below_conduction_band_in_HSE06_eV": 0.29}]}, "Zr_In": {"stable_charges_in_HSE06": [1], "charge_transition_levels": []}}, "states": [{"method": "HSE06", "charge": 4, "stable_for_fermi_levels_eV": [0.0, 1.32], "net_spin_μB": 0, "structure": "One Mo lies on a 6-fold site of In, with 6 O at 1.81 to 2.22 Å. One Zr lies on a 6-fold site of In, with 6 O at 2.00 to 2.32 Å. Those two atoms are 3.43 Å apart.", "energy_eV": {"HSE06": 2045.506}, "of_which_Kumagai_Oba_correction_eV": 2.321, "nearest_atoms": ["Mo 1.14 -1.27 -0.16", "Zr -1.14 1.27 0.16", "O 2.44 -2.09 0.79", "O 0.52 -2.38 -1.45", "O 2.43 -0.41 -1.11", "O 0.47 -0.09 1.12", "O -2.02 2.28 -1.32", "O 0.18 2.65 0.93", "O -2.33 -0.27 0.91", "O -0.14 0.13 -1.31", "O -2.52 2.41 1.38", "O -0.11 -2.63 1.01"], "next_state_found": {"method": "HSE06", "higher_by_eV": {"HSE06": 0.03}, "net_spin_μB": 0, "structure": "One Mo lies on a 6-fold site of In, with 6 O at 1.82 to 2.17 Å. One Zr lies on a 6-fold site of In, with 6 O at 2.04 to 2.28 Å. Those two atoms are 3.87 Å apart."}}, {"method": "HSE06", "charge": 3, "stable_for_fermi_levels_eV": [1.32, 1.99], "net_spin_μB": 1, "structure": "One Mo lies on a 6-fold site of In, with 6 O at 1.85 to 2.22 Å. One Zr lies on a 6-fold site of In, with 6 O at 2.01 to 2.30 Å. Those two atoms are 3.39 Å apart. Its largest moments, in μB, are 0.79 on Mo.", "energy_eV": {"HSE06": 2046.829}, "of_which_Kumagai_Oba_correction_eV": 1.341, "nearest_atoms": ["Mo 1.12 -1.27 -0.16", "Zr -1.12 1.27 0.16", "O 0.54 -2.40 -1.50", "O 2.46 -2.14 0.88", "O 0.50 -0.04 1.17", "O 2.46 -0.35 -1.19", "O -2.00 2.30 -1.32", "O 0.19 2.69 0.92", "O -2.33 -0.25 0.91", "O -0.18 0.13 -1.31", "O -0.14 -2.61 1.01", "O -2.51 2.43 1.38"], "next_state_found": {"method": "HSE06", "higher_by_eV": {"HSE06": 0.03}, "net_spin_μB": 1, "structure": "One Mo lies on a 6-fold site of In, with 6 O at 1.84 to 2.18 Å. One Zr lies on a 6-fold site of In, with 6 O at 2.04 to 2.21 Å. Those two atoms are 3.86 Å apart. Its largest moments, in μB, are 0.80 on Mo."}}, {"method": "HSE06", "charge": 2, "stable_for_fermi_levels_eV": [1.99, 2.6], "net_spin_μB": 2, "structure": "One Mo lies on a 6-fold site of In, with 6 O at 1.98 to 2.20 Å. One Zr lies on a 6-fold site of In, with 6 O at 2.04 to 2.24 Å. Those two atoms are 3.37 Å apart. Its largest moments, in μB, are 1.59 on Mo.", "energy_eV": {"HSE06": 2048.82}, "of_which_Kumagai_Oba_correction_eV": 0.629, "nearest_atoms": ["Mo 1.10 -1.26 -0.16", "Zr -1.10 1.26 0.16", "O 2.53 -2.17 0.88", "O 0.41 -2.46 -1.59", "O 2.53 -0.33 -1.23", "O 0.40 0.00 1.25", "O -2.00 2.32 -1.33", "O -0.15 0.14 -1.31", "O 0.18 2.72 0.90", "O -2.36 -0.23 0.90", "O -0.11 -2.61 1.00", "O -2.51 2.44 1.37"], "next_state_found": {"method": "HSE06", "higher_by_eV": {"HSE06": 0.05}, "net_spin_μB": 2, "structure": "One Zr lies on a 6-fold site of In, with 6 O at 2.06 to 2.18 Å. One Mo lies on a 6-fold site of In, with 6 O at 1.98 to 2.17 Å. Those two atoms are 3.84 Å apart. Its largest moments, in μB, are 1.60 on Mo."}}], "search": {"charges_tried": [0, 1, 2, 3, 4, 5], "r2SCAN_relaxations_in_the_small_cell": 336, "r2SCAN_relaxations_in_the_main_cell": 18, "HSE06_relaxations": 8}, "host_crystal": {"lattice": "relaxed in r²SCAN", "primitive_cell_Å": ["5.0785 5.0785 5.0785", "5.0785 -5.0785 -5.0785", "-5.0785 5.0785 -5.0785"], "atoms_Å": ["In 0.0000 0.0000 0.0000", "In 0.0000 5.0785 0.0000", "In 0.0000 0.0000 -5.0785", "In 5.0785 0.0000 0.0000", "In -2.1945 5.0785 -2.5393", "In 7.2731 0.0000 -2.5393", "In 2.1945 0.0000 -2.5393", "In 2.8840 5.0785 -2.5393", "In 2.5393 2.8840 0.0000", "In 2.5393 2.1945 -5.0785", "In 7.6178 2.1945 0.0000", "In -2.5393 2.8840 -5.0785", "In 0.0000 2.5393 -7.2731", "In 5.0785 2.5393 2.1945", "In 5.0785 2.5393 -2.8840", "In 0.0000 2.5393 -2.1945", "O 0.9685 1.4232 -3.7361", "O 4.1100 3.6553 -1.3424", "O -0.9685 3.6553 -3.7361", "O 6.0471 1.4232 -1.3424", "O 0.9685 8.7339 -1.3424", "O 4.1100 -3.6553 -3.7361", "O -0.9685 6.5017 -1.3424", "O 6.0471 -1.4232 -3.7361", "O 1.3424 6.0471 -3.6553", "O 3.7361 -0.9685 -1.4232", "O 1.3424 4.1100 -1.4232", "O 3.7361 0.9685 -3.6553", "O 3.7361 6.0471 3.6553", "O 1.3424 -0.9685 -8.7339", "O 3.7361 4.1100 1.4232", "O 1.3424 0.9685 -6.5017", "O 1.4232 6.4210 0.9685", "O 3.6553 -1.3424 -6.0471", "O 3.6553 6.4210 -0.9685", "O 1.4232 -1.3424 -4.1100", "O 3.6553 3.7361 -4.1100", "O 1.4232 1.3424 -0.9685", "O 1.4232 3.7361 -6.0471", "O 3.6553 1.3424 0.9685"], "static_permittivity_in_r2SCAN_xx_yy_zz": [10.5, 10.5, 10.5], "supercells": {"small": {"atoms": 80, "nearest_image_Å": 10.2}, "main": {"atoms": 160, "nearest_image_Å": 14.4, "matrix": [[-1, 1, 0], [-1, -1, -2], [-1, -2, -1]], "k_point": [-0.02, 0.52, -0.25]}, "large": {"atoms": 320, "nearest_image_Å": 17.6}}}, "notes_on_the_results": {"notes_with_values_in_HSE06_unless_they_name_another_method": ["In HSE06 the host traps a hole by itself, 0.11 eV from the band's edge, so a further one that a defect holds no more than 0.05 eV deeper isn't counted."]}, "run_times": ["search of many r²SCAN relaxations, four at a time, in the small cell, 11 runs (80 atoms): 534 to 2,467 s each on 16 vCPUs (AMD EPYC).", "r²SCAN relaxation, in the main cell, 23 runs: 64 to 276 s each on 8 vCPUs (AMD EPYC, Intel Xeon).", "HSE06 band edges, in the primitive cell (40 atoms): 15 s on 32 vCPUs (AMD EPYC).", "r²SCAN band edges, in the primitive cell, 2 runs (40 atoms): 7 to 12 s each on 32 vCPUs (AMD EPYC).", "HSE06 relaxation, in the main cell, 9 runs: 6 to 22 s each on one H100.", "r²SCAN relaxation, in the large cell: 54 s on 32 vCPUs (AMD EPYC).", "r²SCAN relaxation, in the large cell, 3 runs: 8 to 13 s each on one H100.", "PBE0 relaxation, in the main cell, 4 runs: 7 to 12 s each on one H100.", "PBE0 band edges, in the primitive cell (40 atoms): 12 s on 32 vCPUs (AMD EPYC)."]}